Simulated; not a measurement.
{"formula": "La2Ru3RhGe4", "space_group": "P-4m2", "property": "electron–phonon coupling and superconductivity", "method": {"name": "Harmonic phonons and their coupling to the electrons by linear response in r²SCAN, without spin–orbit coupling, and then the isotropic Eliashberg equations, with an assumed μ* of 0.13, the conventional value (arXiv:cond-mat/9604124), which we take at the phonons' root mean square energy", "program": "dft", "known_error": "In our tests on 39 superconductors it gave 0.3 to 5.5 times the measured transition temperature, and typically 1.3 times, on 20 its λ was typically 1.5 times the value inferred from experiment, and a few metals that hardly superconduct, or don't, got transitions of up to 12 K."}, "notes": ["The mesh of phonons stands for a supercell 12 Å wide. The electrons' smearing of 0.4 eV, with which the phonons were calculated, can hide a weak charge-density wave. For the sums over the Fermi surface, the phonons and their coupling were interpolated onto a much denser mesh.", "A transition temperature of zero means that none was found down to 0.1 K."], "caution": "Some of these results are doubtful; see the notes after them.", "structure": {"cell": {"a": 4.278, "c": 10.272}, "sites": [["La", "2g", 0, 0.5, 0.2453], ["Ru", "1a", 0, 0, 0], ["Ru", "1b", 0.5, 0.5, 0], ["Ru", "1c", 0.5, 0.5, 0.5], ["Rh", "1d", 0, 0, 0.5], ["Ge", "2g", 0, 0.5, 0.6167], ["Ge", "2g", 0, 0.5, 0.887]], "relaxed_in": "r²SCAN", "starting_structure": "a guess, made by putting other elements into another crystal's structure, and relaxing or resizing it with learned potentials"}, "values": {"electron_phonon_coupling_lambda": 0.28, "lambda_by_the_element_that_moves": {"La": 0.09, "Ru": 0.07, "Rh": 0.02, "Ge": 0.09}, "three_lowest_branches_share_of_lambda_percent": 20, "most_strongly_coupled_share_of_the_zone_that_gives_half_of_lambda_percent": 43, "superconducting_temperature_K": 0.0, "superconducting_temperature_at_other_mu_star_K": {"0.10": 0, "0.16": 0}, "superconducting_temperature_anisotropic_K": 0.0, "sommerfeld_coefficient_with_phonon_enhancement_mJ_per_K2_per_mol_of_formula_units": 12, "states_of_both_spins_at_fermi_level_per_eV_per_atom": 0.4, "plasma_energy_eV": 3.7, "root_mean_square_fermi_speed_1e6_m_per_s": 0.49, "coupling_weighted_logarithmic_mean_phonon_energy_meV": 15, "coupling_weighted_root_mean_square_phonon_energy_meV": 18, "lambda_times_mean_square_phonon_energy_meV2": 94, "phonon_energy_below_which_half_of_lambda_lies_meV": 14, "highest_phonon_energy_meV": 36}, "ground_state": {"method": "r²SCAN", "program": "dft", "energy_above_hull_meV_per_atom": 0, "magnetic_order": "none"}, "notes_on_the_results": {"notes": ["With an eighth of the points on the mesh for the Fermi surface, λ comes out 1% higher. The full mesh's density of states is within 3% of the converged one. The phonons' own mesh wasn't refined. At q = (0, 0, 0.5), q = (0.5, 0, 0.5) and q = (0.5, 0.5, 0.5) in the reciprocal axes of the cell that is given, where a distortion would double the primitive cell, the phonons are merely interpolated, so an instability there could be missed."]}, "run_times": {"this_property": ["r²SCAN single point, 2 runs (10 atoms): 10 s (64 k-points) and 32 s (486 k-points) on 4 vCPUs (Intel Xeon).", "r²SCAN relaxation (10 atoms, 196 k-points, 2 steps): 27 s on 4 vCPUs (Intel Xeon).", "r²SCAN DFPT electron–phonon coupling with its ground state, Boltzmann resistivity and Eliashberg equations (10 atoms, 216 k-points, 8-point q-mesh, 4,096-point fine k- and q-mesh): 41 min on 60 vCPUs (Intel Xeon).", "Together these used 41 vCPU-hours."]}}